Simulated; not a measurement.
{"formula": "RbAgSnTe3", "space_group": "P2_1/m", "property": "relaxed structure and formation energy", "method": {"name": "r²SCAN+rVV10", "program": "dft"}, "notes": ["A learned potential took the relaxation's first steps, and DFT finished it. No distortion of lower symmetry was looked for, except any that an order of spins or orbitals brings, so the crystal may be unstable against one.", "The values with spin–orbit coupling rest on a further run, with no atom moved. All the others leave it out.", "The hull is built from a list of measured and predicted phases of these elements, in the same method. Most of those were relaxed by a learned potential and then loosely by DFT, which in a few left the potential's cell as it was.", "In our tests the cohesive energies of 22 transition metals missed by 0.4 eV per atom on average, and a compound carries its elements' errors in proportion.", "A label such as Te1 counts that element's sites, in the structure's order.", "The formation energy is relative to bcc Rb, fcc Ag, grey Sn and trigonal Te.", "Our list of phases has no other structure of this formula, so none was compared.", "r²SCAN+rVV10 puts Cu's and Ag's filled d levels too high, so such a compound's gap is typically 0.6 to 1.1 eV too narrow, and can close."], "caution": "Some of these results are doubtful; see the notes after them.", "structure": {"cell": {"a": 9.584, "b": 4.386, "c": 10.186, "beta": 107.97}, "sites": [["Rb", "2e", 0.2059, 0.25, 0.2641], ["Ag", "2e", 0.0609, 0.25, 0.5843], ["Sn", "2e", 0.6732, 0.25, 0.1379], ["Te", "2e", 0.1213, 0.25, 0.8758], ["Te", "2e", 0.5392, 0.25, 0.8419], ["Te", "2e", 0.7572, 0.25, 0.439]], "relaxed_in": "r²SCAN+rVV10", "before_relaxation": {"source": "a calculated one from the Alexandria database", "space_group": "P2_1/m", "cell": {"a": 9.922, "b": 4.45, "c": 10.383, "beta": 109.08}, "sites": [["Rb", "2e", 0.2043, 0.25, 0.2604], ["Ag", "2e", 0.0624, 0.25, 0.5858], ["Sn", "2e", 0.671, 0.25, 0.1362], ["Te", "2e", 0.1277, 0.25, 0.8748], ["Te", "2e", 0.5341, 0.25, 0.8404], ["Te", "2e", 0.7638, 0.25, 0.4388]]}}, "values": {"formation_energy_eV_per_atom": -0.465, "energy_above_hull_meV_per_atom": 48, "cohesive_energy_eV_per_atom": 2.96, "band_gap_eV": 0.0, "states_at_fermi_level_per_eV_per_atom": 0.09, "unenhanced_sommerfeld_coefficient_mJ_per_K2_per_mol_of_atoms": 0.22, "density_g_per_cm3": 5.67, "volume_Å3_per_atom": 33.94, "magnetic_order": "none", "formation_energy_with_spin_orbit_eV_per_atom": -0.464, "band_gap_with_spin_orbit_eV": 0.0, "states_at_fermi_level_with_spin_orbit_per_eV_per_atom": 0.1, "dimensions_of_bonding": 3, "is_polar": false, "nearest_neighbours_Å": {"Ag–Ag": 2.81, "Ag–Te": 2.83, "Sn–Te": 2.89, "Rb–Te": 3.66}, "neighbours": {"Rb": "7 Te at 3.66 to 3.78 Å", "Ag": "2 Ag at 2.81 Å and 4 Te (1 at 2.83, 1 at 2.84 and 2 at 2.86 Å) [AgTe₄ tetrahedron, angles 99 to 121°]", "Sn": "6 Te at 2.89 to 3.04 Å [SnTe₆ octahedron, angles 84 to 95°]", "Te1": "1 Ag at 2.84 Å, 2 Sn at 2.98 Å and 3 Rb (2 at 3.73 and 1 at 3.78 Å)", "Te2": "3 Sn (1 at 2.89 and 2 at 3.04 Å) and 2 Rb at 3.68 Å", "Te3": "3 Ag (1 at 2.83 and 2 at 2.86 Å), 1 Sn at 2.92 Å and 2 Rb at 3.66 Å"}, "shortest_distances_of_other_pairs_Å": {"Ag–Sn": 3.86, "Rb–Ag": 3.92}, "lowest_mixture_of_other_formulas": [{"formula": "Rb2Ag2SnTe4", "space_group": "Fmm2", "share_of_atoms": 0.375, "formation_energy_eV_per_atom": -0.607, "structure_is_from": "our own calculations"}, {"formula": "AgSnTe2", "space_group": "R-3m", "share_of_atoms": 0.333, "formation_energy_eV_per_atom": -0.208, "structure_is_by_analogy": true}, {"formula": "Rb2SnTe5", "space_group": "I4/mcm", "share_of_atoms": 0.167, "formation_energy_eV_per_atom": -0.661, "structure_is_from": "the Materials Project"}, {"formula": "Rb2SnTe3", "space_group": "Cmce", "share_of_atoms": 0.125, "formation_energy_eV_per_atom": -0.848, "structure_is_by_analogy": true}], "energy_above_that_mixture_meV_per_atom": 48}, "notes_on_the_results": {"notes": ["The states at the Fermi level are averaged over about 0.1 eV. Its bands overlap so little that this average may be what gives it most of them, so they and the Sommerfeld coefficient are only rough.", "Through its 4 Te, Ag shares edges with 2 Ag and 2 Sn, and corners with 2 Ag (Ag–Te–Ag 100°) and 1 Sn. Through its 6 Te, Sn shares edges with 2 Ag and 4 Sn, and a corner with 1 Ag. That count leaves out Rb.", "No lower state came from starting with parallel spins.", "It has no gap, as the valence and conduction bands overlap, by at least 0.06 eV.", "With spin–orbit coupling it has no gap, as the valence and conduction bands overlap by at least 0.02 eV. Without it there is none, as they overlap by at least 0.06 eV. The two overlaps come from different k-points, so a change in them needn't all be the coupling's."], "on_the_method": {"known_error": "On compounds with a large volume per atom in our tests, it missed measured formation enthalpies by 0.06 eV per atom and volumes by 1.7% on average. Its competing phases and elements may have used any of our builds. Put on one zero, their energies agreed within 0.13 meV per atom in nine of ten, but about one magnetic run in fifty ended in another state."}}, "run_times": {"relaxation_and_ground_state": ["The learned potential PET-MAD, first guess at the structure, which DFT may not use (12 atoms): 9 s on 4 vCPUs (AMD EPYC).", "r²SCAN+rVV10 single point (12 atoms, 24 k-points, spin-polarised): 29 s on 4 vCPUs (Intel Xeon).", "r²SCAN+rVV10 single point, 4 runs (12 atoms): from 9 s (80 k-points, light settings) to 26 s (240 k-points) on 16 vCPUs (Intel Xeon), summing to 63 s.", "r²SCAN+rVV10 relaxation (12 atoms, 100 k-points, 6 steps): 39 s on 16 vCPUs (Intel Xeon).", "r²SCAN+rVV10 single point with band energies, 3 runs (12 atoms, 120 k-points): from 15 s (bands at 15 k-points) to 40 s (bands at 186 k-points) on 16 vCPUs (Intel Xeon), summing to 72 s.", "r²SCAN+rVV10 single point with density of states (12 atoms, 48 k-points, 384-point k-mesh for the density of states): 34 s on 16 vCPUs (Intel Xeon).", "r²SCAN+rVV10+SOC single point with density of states (12 atoms, 48 k-points, 384-point k-mesh for the density of states): 98 s on 16 vCPUs (Intel Xeon).", "r²SCAN+rVV10+SOC single point with band energies (12 atoms, 48 k-points, bands at 14 k-points): 27 s on 16 vCPUs (Intel Xeon).", "Together these used 91 vCPU-minutes."]}}